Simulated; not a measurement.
{"formula": "Cs5P2I", "space_group": "I4/mcm", "property": "band gap", "method": {"name": "HSE06, without phonons or spin–orbit coupling, but for the values that name the coupling", "program": "dft", "known_error": "In our tests on 27 semiconductors to which it gave under 1 eV, HSE06 missed the measured gap by 0.2 eV on average."}, "notes": ["The change that spin–orbit coupling makes to the gap is from HSE06 made self-consistent with it.", "Coordinates of k are in the reciprocal axes of the conventional cell."], "values": {"band_gap_eV": 0.78, "gap_type": "indirect", "valence_top_at": "zone-boundary point k = (0.5, 0.5, 0)", "conduction_bottom_at": "Γ", "least_direct_gap_eV": 1.04, "least_direct_gap_at": "Γ", "band_gap_with_spin_orbit_eV": 0.78, "least_direct_gap_with_spin_orbit_eV": 1.03}, "structure": {"cell": {"a": 9.205, "c": 16.582}, "sites": [["Cs", "4c", 0, 0, 0], ["Cs", "16l", 0.1844, 0.6844, 0.1314], ["P", "8h", 0.4116, 0.9116, 0], ["I", "4a", 0, 0, 0.25]], "relaxed_in": "r²SCAN+rVV10", "starting_structure": "a calculated one from the Alexandria database"}, "ground_state": {"method": "r²SCAN+rVV10", "program": "dft", "energy_above_hull_meV_per_atom": 9, "band_gap_eV": 0.36, "band_gap_with_spin_orbit_eV": 0.36, "magnetic_order": "none"}, "run_times": {"this_property": ["HSE06 single point with band energies (16 atoms, 3×3×3 k-mesh, bands at 5 k-points): 48 s on 32 vCPUs (Intel Xeon).", "HSE06 single point with band energies (16 atoms, 9 k-points, bands at 1 k-point): 20 s on 16 vCPUs (Intel Xeon).", "HSE06+SOC single point with band energies (16 atoms, 9 k-points, bands at 1 k-point): 54 s on 32 vCPUs (Intel Xeon).", "Together these used 60 vCPU-minutes."]}}